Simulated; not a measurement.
{"formula": "Co2Si", "space_group": "Pnma", "property": "dilute substitutional solute", "of": {"solute": "Pt"}, "method": {"name": "r²SCAN supercell, relaxed in a fixed cell and corrected for its strain", "program": "dft", "known_error": "In pure non-magnetic metals, plain r²SCAN missed 22 measured heats of solution by 0.13 eV on average and up to 0.5, 32 changes of volume by 0.6 Å³ and up to 3.8, with transition metals' the worst, and 18 bindings with a vacancy by 0.07 eV and up to 0.2, and all three heats at saturation were 0.3 to 0.7 eV too high; no compound was checked; no magnet was checked in this functional."}, "notes": ["Those differ slightly, which adds to the error of any difference between the runs, and can by itself fail a check.", "One atom of Pt took the place of one of Co or Si in a ferromagnetic supercell of 72 atoms that repeats every 9.3 Å, and the atoms were relaxed in the fixed cell. Each of three unlike sites was calculated.", "No site between the atoms was calculated. Each relaxation kept its starting symmetry, so a lower form with less would have been missed. Zero-point motion and the entropy of vibrations are left out.", "An element's sites are numbered in the order in which the structure lists them.", "The remaining notes are on the crystal's structure and ground state.", "r²SCAN puts the magnetic metals Cr, Fe and Co too low in energy beside many of their compounds, so one that has been made can seem unstable, most of all where that element is among its competing phases.", "r²SCAN can give a metal moments that are too large, or that the real one lacks, and can choose the wrong order."], "caution": "Some of these results are doubtful; see the notes after them.", "values": {"replaces": "Co", "site": ["Co", "4c", 0.1726, 0.25, 0.5633], "heat_of_solution_from_its_element_eV": -0.19, "chemical_potential_of_the_replaced_atom_for_that_heat_from_its_element_eV": 0.0, "heat_of_solution_at_saturation_eV": 0.48, "change_of_volume_Å3_per_solute_atom": 6.9}, "structure": {"cell": {"a": 4.853, "b": 3.705, "c": 6.966}, "sites": [["Co", "4c", 0.0353, 0.25, 0.2211], ["Co", "4c", 0.1726, 0.25, 0.5633], ["Si", "4c", 0.201, 0.25, 0.8961]], "relaxed_in": "r²SCAN", "starting_structure": "a measured one from the Crystallography Open Database"}, "ground_state": {"method": "r²SCAN", "program": "dft", "energy_above_hull_meV_per_atom": 4, "magnetic_order": "ferromagnetic"}, "notes_on_the_results": {"notes": ["Its heat of solution on Co2 is −0.19 eV, counted from fcc Pt (space group Fm-3m), so dissolving it gives off heat. That is for the growth of the host that favours the solute most, with a chemical potential, counted from the element at 0 K, of 0.00 eV for Co, in equilibrium with solid CoSi from the Materials Project. It would be −0.14 eV on Co1 and 1.24 eV on Si, in the growth that favours each. At saturation the heat on Co2 is 0.48 eV, with chemical potentials, counted from the elements at 0 K, of −0.68 eV for Pt and 0.00 eV for Co, in equilibrium with solid Pt₂Si from the Materials Project. The higher that is, the less dissolves.", "Relaxing moves the nearest atoms: 5 Si by 0.11 Å outwards on average; 8 Co by 0.04 Å outwards on average. By the cell's stress and the host's bulk modulus, each atom of Pt would swell the crystal by 6.9 Å³, or 66% of a mean atom's volume. For the fixed cell's strain, 0.03 eV has been taken off its energy there. For so large a misfit, larger cells changed the heats by up to 0.2 eV in our tests. The Pt has next to no moment. It changes the crystal's net moment by −0.64 μB.", "The remaining notes are on the crystal's structure and ground state.", "Learned potentials relaxed some other structures of this formula and put them higher, and DFT didn't calculate them, so one may still be lower."]}, "run_times": {"this_property": ["Choice of a supercell: 2 s on 16 vCPUs (AMD EPYC).", "r²SCAN single point, 8 runs (spin-polarised): from 69 s (12 atoms, 1,152 k-points) to 4.0 min (72 atoms, 24 k-points) on 16 vCPUs (AMD EPYC), summing to 20 min.", "r²SCAN single point, 3 runs (72 atoms, 192 k-points, spin-polarised): 9.9 to 16 min each on 32 vCPUs (AMD EPYC), summing to 36 min.", "r²SCAN relaxation in a fixed cell, 6 runs (72 atoms, 24 k-points, spin-polarised): from 3.7 min to 5.3 min (both of those: 5 steps) on 16 vCPUs, summing to 28 min.", "r²SCAN single point (72 atoms, 24 k-points, spin-polarised): 14 min on 16 vCPUs (AMD EPYC).", "Together these used 36 vCPU-hours.", "Its runs, timed or not, include those on the perfect crystal, but not any shared ones behind its elements' energies and its competing phases."]}}